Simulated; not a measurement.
{"formula": "Na4PoSe", "space_group": "P4/mmm", "property": "spin–orbit splittings at the band edges", "method": {"name": "r²SCAN with spin–orbit coupling", "program": "dft", "known_error": "In our tests on 11 semiconductors with no atom heavier than tellurium, r²SCAN's split-off energies were typically 5% under the measured ones (in Carrier and Wei, arXiv:cond-mat/0403409), while its gaps are usually too narrow, and its spin splittings have had only one test against measurement (Sakano et al., arXiv:1205.3005)."}, "notes": ["The bands, and so the gap, were made self-consistent with spin–orbit coupling, with no atom moved.", "The crystal has an inversion, which with time reversal keeps every level twofold, so no band's spins are split.", "The remaining notes are on the crystal's structure and ground state.", "Nearly all the compounds of Po from which the hull is built are copies of like elements' compounds, so a missing competing phase is likelier than usual.", "Without spin–orbit coupling, the gap in r²SCAN+rVV10 of a compound of Pb, Bi or Po can be far wider than the real one, as it is in PbTe and Bi₂Te₃.", "With spin–orbit coupling a gap in r²SCAN+rVV10 is usually too narrow, so it needn't be nearer the real one than the gap without."], "structure": {"cell": {"a": 4.989, "c": 7.15}, "sites": [["Na", "4i", 0, 0.5, 0.2676], ["Po", "1a", 0, 0, 0], ["Se", "1d", 0.5, 0.5, 0.5]], "relaxed_in": "r²SCAN+rVV10", "starting_structure": "a guess, made by putting other elements into another crystal's structure, with its cell estimated from like compounds, by learned potentials and a fit to DFT's volumes"}, "values": {"r²SCAN_gap_without_the_coupling_eV": 1.91, "r²SCAN_gap_with_the_coupling_eV": 1.37, "valence_top_at": "Γ", "conduction_bottom_at": "Γ", "valence_spin_splitting_meV": 0, "valence_spin_splitting_coefficient_α_eV_Å": 0, "conduction_spin_splitting_meV": 0, "conduction_spin_splitting_coefficient_α_eV_Å": 0}, "ground_state": {"method": "r²SCAN+rVV10", "program": "dft", "energy_above_hull_meV_per_atom": 20, "magnetic_order": "none"}, "notes_on_the_results": {"notes": ["Without the coupling, neither edge is a threefold level that lies clear of the other bands, so no split-off energy is given."]}, "run_times": {"this_property": ["r²SCAN single point, 2 runs (6 atoms): 4 s (64 k-points) and 9 s (216 k-points) on 4 vCPUs (Intel Xeon).", "r²SCAN single point with band energies, 3 runs (6 atoms, 64 k-points): from 9 s (bands at 29 k-points) to 13 s (bands at 59 k-points) on 4 vCPUs (Intel Xeon), summing to 31 s.", "r²SCAN+SOC single point with band energies (6 atoms, 64 k-points, with a search for the band edges over many further k-points): 59 s on 16 vCPUs (Intel Xeon).", "Together these used 19 vCPU-minutes."]}}